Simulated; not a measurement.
{"material": "amorphous Zr₃₆Ti₂₇Hf₂₂Y₁₅ oxide", "nominal_atomic_percent": {"Hf": 7.52, "O": 65.81, "Ti": 9.23, "Y": 5.13, "Zr": 12.31}, "how_its_cells_were_made": "The learned potential PET-MAD-S 1.6 cooled 6 melts of about 99 atoms (starting temperature 3900 to 4400 K) at 86 to 96 K/ps, with its pressure corrected to DFT's, to 45% of their starting temperature, and then to 300 K in a few ps. VASP, in r²SCAN+rVV10 without spin, then relaxed each glass's atoms and volume at 0 K. Springs kept the hot anions from pairing. So fast a quench leaves more disorder than a real glass has, and the composition may really crystallise or unmix.", "cell": "Number 1 of 6. One cell's values scatter about the glass's.", "atoms_in_the_cell": {"Hf": 7, "O": 65, "Ti": 9, "Y": 6, "Zr": 12}, "structure": {"method": "A learned potential's quench, last relaxed in r²SCAN+rVV10 by our DFT code.", "cubic_cell_side_angstrom": 10.755, "positions_angstrom": {"Hf": [[5.16, 9.89, 8.63], [6.89, 7.43, 7.93], [3.98, 9.96, 4.89], [8.43, 0.05, 8.92], [3.4, 6.48, 3.67], [1.89, 6.65, 1.01], [1.46, 4.06, 9.14]], "O": [[7.78, 4.76, 9.4], [1.31, 0.25, 0.25], [7.51, 6.15, 1.12], [5.32, 6.74, 2.94], [1.96, 2.83, 5.86], [2.58, 5.34, 10.28], [5.5, 5.78, 8.24], [7.13, 7.88, 5.97], [3.71, 2.96, 3.12], [3.64, 9.97, 9.94], [5.15, 2.99, 6.5], [6.87, 5.18, 6.2], [8.43, 3.52, 7.24], [3.72, 7.6, 0.57], [2.49, 10.52, 3.35], [4.8, 1.17, 8.75], [3.75, 1.34, 4.94], [7.17, 9.44, 7.97], [5.92, 7.93, 9.81], [1.13, 8.31, 0.17], [9.18, 0.57, 7.05], [2.06, 6.15, 5.12], [0.15, 5.69, 1.42], [5.81, 10.1, 4.29], [9.79, 9.39, 5.37], [9.34, 8.08, 0.14], [4.42, 8.05, 7.77], [4.13, 1.58, 0.57], [0.42, 0.58, 4.82], [10.72, 2.44, 9.21], [10.14, 9.61, 8.97], [0.51, 2.06, 2.29], [5.14, 5.65, 0.33], [2.83, 5.31, 2.2], [9.12, 2.4, 4.8], [6.57, 3.32, 1.24], [4.22, 7.81, 5.1], [5.15, 9.43, 1.8], [6.66, 10.6, 10.0], [2.12, 0.51, 7.92], [7.84, 2.06, 9.29], [7.48, 8.51, 2.31], [8.27, 0.26, 3.67], [8.78, 7.02, 7.78], [10.18, 5.21, 5.82], [4.46, 10.48, 6.75], [2.08, 9.19, 5.69], [10.4, 4.99, 9.1], [2.21, 7.33, 8.72], [1.06, 3.93, 3.82], [2.93, 2.86, 8.55], [10.54, 7.42, 4.02], [4.57, 5.04, 4.74], [9.19, 4.32, 3.12], [9.47, 0.47, 0.1], [9.59, 3.15, 0.85], [1.79, 2.9, 0.14], [8.14, 6.28, 4.26], [10.49, 9.47, 2.21], [1.85, 5.09, 7.36], [6.74, 0.88, 1.68], [5.51, 3.53, 9.73], [2.2, 7.9, 2.74], [0.4, 7.77, 6.95], [6.66, 3.3, 4.09]], "Ti": [[10.71, 4.01, 2.28], [10.4, 9.52, 0.36], [4.92, 3.25, 4.54], [6.7, 10.12, 2.74], [1.19, 4.6, 5.7], [0.08, 1.8, 0.38], [6.75, 4.78, 0.2], [9.15, 3.53, 8.91], [9.29, 0.63, 5.15]], "Y": [[3.82, 3.78, 0.97], [0.47, 10.16, 7.12], [3.01, 9.64, 1.27], [8.1, 2.29, 2.61], [10.58, 7.26, 9.05], [9.19, 7.08, 2.23]], "Zr": [[2.79, 1.14, 9.81], [4.09, 6.8, 9.44], [8.46, 4.27, 5.2], [5.9, 7.61, 1.17], [6.34, 3.96, 7.9], [1.93, 1.95, 3.94], [0.71, 9.26, 3.92], [9.38, 7.42, 5.73], [2.5, 7.42, 6.73], [6.05, 1.65, 10.6], [3.6, 1.67, 6.98], [6.19, 6.57, 4.81]]}}, "density": {"method": "The volume that VASP's r²SCAN+rVV10 gave after the learned potential's quench.", "known_error": "It was 4% from the measured density (root mean square) in 45 oxide glasses and dense films.", "g_per_cm3": 5.8}, "thermal_conductivity": {"method": "Calculated by the harmonic theory of Allen and Feldman, in r²SCAN+rVV10 without spin, by our plane-wave PAW DFT code. That relaxed the cell's atoms again at its volume, to 0.003 eV/Å, and found its force constants by perturbation theory, at 500 eV and Γ. They were interpolated to 4×4×4 wavevectors, with the long-ranged forces of the Born charges. A mode's diffusivity sums its couplings to the others by the heat flux, and we gave that sum's delta function a Gaussian's standard deviation of 1.2 meV, which is four spacings of the lower half of the modes. The modes have Bose–Einstein statistics, and the structure is frozen at every temperature. Anharmonicity, the long free paths of sound waves, any electrons' heat and a film's interfaces are left out.", "known_error": "It usually reads low, and it failed its check on films. For about 55 bulk oxide glasses at room temperature, it gave a median 0.8 of the measured value, and 0.65 to 1.1 for eight in ten. About a quarter of those were measured as diffusivities, which we multiplied by our own heat capacities. For 19 oxide and nitride films the median was 0.8 too, but that range was 0.5 to 1.6, and it predicted the changes between one laboratory's films no better than assuming none. In–Zn and In–Ga–Zn oxides read 0.45 to 0.75, and no oxide of Hf or Zr could be checked. Other temperatures are nearly unchecked, and the cold values can be much lower still, as Si₃N₄'s was at 100 K.", "at_300_k_w_per_m_k": 0.92, "along_x_y_and_z_at_300_k_w_per_m_k": [0.862, 0.896, 1.0], "by_temperature_w_per_m_k": {"100 K": 0.426, "150 K": 0.614, "200 K": 0.752, "250 K": 0.85, "300 K": 0.92, "400 K": 1.01, "500 K": 1.05, "600 K": 1.08}}, "dielectric_response": {"method": "Perturbation theory in r²SCAN+rVV10 by our DFT code, on a shifted 2×2×2 mesh, with the ions' part from the harmonic modes at Γ. One soft mode can dominate that part in a cell.", "known_error": "These weren't themselves checked against measurements. In 356 oxide cells both constants were a median 2% above those of a method in VASP, whose static constant erred by about 25% against measured oxides. That one was 1.6 to 1.8 times too high for five of nine films with much La or Zr, and only 0.4 to 0.6 of the four highest measured constants, those of Nb₂O₅, SrTa₂O₆, LaLuO₃ and a bismuth borate.", "electronic_dielectric_constant": 4.6, "static_dielectric_constant": 20.4, "mean_born_charges_e": {"Hf": 5.12, "O": -2.53, "Ti": 4.79, "Y": 4.0, "Zr": 5.14}}, "run_times": ["r²SCAN+rVV10 relaxation, perturbation theory with a field and Allen–Feldman sums in our DFT code (99 atoms): 505 s on 16 vCPUs (AMD EPYC)."]}